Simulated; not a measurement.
{"formula": "CaInBr3", "space_group": "Cmcm", "property": "infrared spectrum", "method": {"name": "r²SCAN+rVV10, from the harmonic vibrations at Γ and the Born charges, with the response to a field in r²SCAN", "program": "dft", "known_error": "In our tests of r²SCAN on 200 measured infrared and Raman lines of 41 crystals, half of the frequencies were within 1.6% and nine in ten within 7%, soft ones worst, but no intensity was compared with a measurement."}, "notes": ["By symmetry, the optical modes are 4Ag + 3B1g + B2g + 4B3g, seen in Raman spectra alone; 5B1u + 5B2u + 3B3u, seen in infrared spectra alone; and 2Au, seen in neither.", "Only a few kinds of bond are examined in naming a mode's motion, so it may also stretch others.", "The lines are at their harmonic, transverse frequencies. Stability away from Γ wasn't calculated. Intensities are areas, averaged over directions and for a mole of the formula as it's written. A relative one has the largest as 100, and is null where symmetry forbids the line. Brackets give the direction of the field that is absorbed. Only the main shares of the kinetic energy are given.", "The remaining notes are on the crystal's structure and ground state.", "The gap of a halide in r²SCAN+rVV10 is typically 25 to 35% too narrow, by our tests."], "values": {"infrared_active_lines": 13, "strongest_line_cm-1": 180, "its_intensity_km_per_mol": 212, "total_intensity_km_per_mol": 809, "highest_polar_longitudinal_frequency_cm-1": 248, "lines": [{"frequency_cm-1": 28, "symmetry": "B1u (∥ c)", "relative_intensity": 24, "raman_active": false, "kinetic_energy": "In 59%, Br 38%"}, {"frequency_cm-1": 31, "symmetry": "B1g", "relative_intensity": null, "raman_active": true, "kinetic_energy": "In 87%"}, {"frequency_cm-1": 41, "symmetry": "B3u (∥ a)", "relative_intensity": 16, "raman_active": false, "kinetic_energy": "In 65%, Br 27%"}, {"frequency_cm-1": 41, "symmetry": "Au", "relative_intensity": null, "raman_active": false, "kinetic_energy": "Br 78%, Ca 22%"}, {"frequency_cm-1": 44, "symmetry": "Ag", "relative_intensity": null, "raman_active": true, "kinetic_energy": "In 67%, Br 33%"}, {"frequency_cm-1": 45, "symmetry": "B1u (∥ c)", "relative_intensity": 4, "raman_active": false, "kinetic_energy": "Br 75%"}, {"frequency_cm-1": 52, "symmetry": "B3g", "relative_intensity": null, "raman_active": true, "kinetic_energy": "In 50%, Br 50%"}, {"frequency_cm-1": 58, "symmetry": "B2u (∥ b)", "relative_intensity": 13, "raman_active": false, "kinetic_energy": "Br 59%, In 39%"}, {"frequency_cm-1": 62, "symmetry": "Ag", "relative_intensity": null, "raman_active": true, "kinetic_energy": "Br 85%"}, {"frequency_cm-1": 63, "symmetry": "B1g", "relative_intensity": null, "raman_active": true, "kinetic_energy": "Br 87%"}, {"frequency_cm-1": 66, "symmetry": "B3u (∥ a)", "relative_intensity": 14, "raman_active": false, "kinetic_energy": "Br 89%"}, {"frequency_cm-1": 67, "symmetry": "B3g", "relative_intensity": null, "raman_active": true, "kinetic_energy": "Br 53%, In 47%"}, {"frequency_cm-1": 74, "symmetry": "B2u (∥ b)", "relative_intensity": 0, "raman_active": false, "kinetic_energy": "Br 91%"}, {"frequency_cm-1": 79, "symmetry": "B1u (∥ c)", "relative_intensity": 15, "raman_active": false, "kinetic_energy": "Br 78%, Ca 22%"}, {"frequency_cm-1": 84, "symmetry": "Ag", "relative_intensity": null, "raman_active": true, "kinetic_energy": "Br 83%, In 17%"}, {"frequency_cm-1": 85, "symmetry": "B2u (∥ b)", "relative_intensity": 31, "raman_active": false, "kinetic_energy": "Br 70%, In 29%"}, {"frequency_cm-1": 102, "symmetry": "B1g", "relative_intensity": null, "raman_active": true, "kinetic_energy": "Br 100%"}, {"frequency_cm-1": 104, "symmetry": "B2g", "relative_intensity": null, "raman_active": true, "kinetic_energy": "Br 100%"}, {"frequency_cm-1": 116, "symmetry": "B3g", "relative_intensity": null, "raman_active": true, "kinetic_energy": "Br 100%"}, {"frequency_cm-1": 129, "symmetry": "Ag", "relative_intensity": null, "raman_active": true, "kinetic_energy": "Br 99%"}, {"frequency_cm-1": 151, "symmetry": "B3g", "relative_intensity": null, "raman_active": true, "kinetic_energy": "Br 98%", "motion": "stretches Ca–Br"}, {"frequency_cm-1": 180, "symmetry": "B3u (∥ a)", "relative_intensity": 100, "raman_active": false, "kinetic_energy": "Ca 78%, Br 22%", "motion": "stretches Ca–Br"}, {"frequency_cm-1": 180, "symmetry": "Au", "relative_intensity": null, "raman_active": false, "kinetic_energy": "Ca 78%, Br 22%", "motion": "stretches Ca–Br"}, {"frequency_cm-1": 202, "symmetry": "B1u (∥ c)", "relative_intensity": 44, "raman_active": false, "kinetic_energy": "Ca 78%, Br 22%", "motion": "stretches Ca–Br"}, {"frequency_cm-1": 208, "symmetry": "B2u (∥ b)", "relative_intensity": 73, "raman_active": false, "kinetic_energy": "Ca 84%, Br 15%", "motion": "stretches Ca–Br"}, {"frequency_cm-1": 209, "symmetry": "B1u (∥ c)", "relative_intensity": 31, "raman_active": false, "kinetic_energy": "Ca 73%, Br 27%", "motion": "stretches Ca–Br"}, {"frequency_cm-1": 217, "symmetry": "B2u (∥ b)", "relative_intensity": 16, "raman_active": false, "kinetic_energy": "Ca 96%", "motion": "stretches Ca–Br"}]}, "structure": {"cell": {"a": 4.223, "b": 13.864, "c": 10.828}, "sites": [["Ca", "4a", 0, 0, 0], ["In", "4c", 0, 0.2601, 0.25], ["Br", "4c", 0, 0.9328, 0.25], ["Br", "8f", 0, 0.3626, 0.5469]], "relaxed_in": "r²SCAN+rVV10", "starting_structure": "a calculated one from the Materials Project"}, "ground_state": {"method": "r²SCAN+rVV10", "program": "dft", "energy_above_hull_meV_per_atom": 0, "magnetic_order": "none"}, "notes_on_the_results": {"notes": ["The Born charges, as means over directions and each element's atoms, are 2.45 for Ca, 2.07 for In and −1.51 for Br. A line's dipole needn't follow from the mean Born charges, since their principal values run from −1.70 to −1.17 for Br.", "The remaining notes are on the crystal's structure and ground state.", "An estimate puts this formula's other structure higher. It rests on a stored DFT result in the DFT code's r²SCAN, shifted by a fit to the scale of the DFT code's r²SCAN+rVV10. Only the shift depends on a structure that a learned potential relaxed."]}, "run_times": {"this_property": ["r²SCAN+rVV10 finite-difference Γ-point phonons with their ground state (10 atoms, 48 k-points): 37 s on 16 vCPUs (AMD EPYC).", "r²SCAN DFPT permittivity and Born charges with their ground state (10 atoms, 48 k-points, further k-points of its own for the field's response): 11 s on 16 vCPUs (AMD EPYC).", "Together these used 13 vCPU-minutes."]}}